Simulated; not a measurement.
{"material": "amorphous Fe₅₇B₂₃Ta₂₀", "nominal_atomic_percent": {"B": 23.0, "Fe": 57.0, "Ta": 20.0}, "how_its_cells_were_made": "The learned potential PET-OMat-S 1.0 cooled 4 melts of about 100 atoms (starting temperature 3700 to 4000 K) at 100 to 110 K/ps, with its pressure corrected to DFT's, to 45% of their starting temperature, and then to 300 K in a few ps. VASP, in r²SCAN at one k-point, with collinear spin from a ferromagnetic start, then relaxed each glass's atoms and volume at 0 K. So fast a quench leaves more disorder than a real glass has, and the composition may really crystallise or unmix.", "cell": "Number 3 of 4. One cell's values scatter about the glass's.", "atoms_in_the_cell": {"B": 22, "Fe": 56, "Ta": 20}, "structure": {"method": "A learned potential's quench, relaxed in r²SCAN by VASP.", "cubic_cell_side_angstrom": 10.407, "positions_angstrom": {"B": [[6.66, 0.2, 1.97], [7.66, 1.64, 5.0], [9.23, 5.65, 8.15], [8.78, 8.58, 5.24], [4.38, 7.83, 10.01], [0.4, 0.82, 3.9], [0.13, 5.78, 1.7], [8.29, 1.25, 9.33], [2.78, 4.79, 8.46], [8.28, 2.93, 6.23], [8.31, 2.1, 0.67], [5.78, 3.26, 9.04], [7.45, 8.26, 9.99], [9.49, 8.87, 1.59], [2.73, 3.91, 2.45], [1.38, 5.18, 6.05], [1.49, 8.99, 9.27], [3.55, 6.87, 3.54], [6.61, 0.69, 6.05], [5.58, 8.5, 6.84], [9.72, 8.89, 6.79], [9.53, 3.57, 3.18]], "Fe": [[1.27, 8.45, 7.29], [0.26, 10.0, 0.24], [0.89, 3.49, 9.16], [5.98, 2.75, 5.58], [8.23, 10.12, 0.43], [7.61, 6.73, 4.88], [2.64, 9.64, 5.58], [9.6, 10.22, 8.42], [8.48, 4.5, 4.73], [8.79, 6.84, 0.99], [6.5, 1.68, 10.33], [0.95, 7.64, 0.94], [4.08, 7.88, 5.32], [1.83, 6.99, 5.05], [5.5, 6.47, 6.36], [5.88, 7.61, 8.66], [0.66, 9.88, 2.46], [5.88, 0.85, 3.96], [0.36, 9.21, 4.91], [10.2, 5.44, 10.07], [4.62, 4.13, 7.11], [2.58, 0.53, 3.47], [9.86, 1.77, 2.19], [2.19, 8.39, 3.17], [3.54, 2.0, 5.28], [7.78, 7.96, 7.23], [7.49, 5.55, 2.63], [4.59, 3.11, 0.73], [4.26, 2.69, 3.24], [0.7, 3.81, 1.8], [6.67, 4.34, 0.45], [5.62, 6.97, 3.72], [4.31, 0.9, 9.87], [1.94, 5.92, 2.75], [8.92, 4.14, 1.24], [3.69, 7.21, 1.4], [2.49, 7.13, 9.34], [0.39, 4.9, 4.19], [3.16, 6.3, 7.08], [1.0, 5.71, 8.05], [6.03, 6.93, 0.76], [10.14, 1.8, 10.24], [8.63, 0.13, 6.21], [4.82, 10.23, 5.87], [2.07, 3.41, 6.94], [10.0, 4.14, 6.72], [7.02, 2.13, 7.65], [3.38, 3.05, 9.22], [5.99, 4.74, 4.53], [7.68, 6.17, 9.48], [4.74, 0.93, 1.77], [5.68, 9.42, 0.33], [6.67, 8.93, 5.16], [9.52, 2.28, 4.72], [1.5, 2.76, 3.87], [9.73, 2.01, 7.64]], "Ta": [[9.85, 6.65, 6.14], [7.25, 4.95, 7.07], [3.74, 9.19, 8.18], [8.58, 10.38, 3.56], [8.45, 3.6, 9.17], [2.22, 1.93, 1.11], [1.74, 0.91, 8.79], [4.8, 5.07, 2.23], [6.72, 10.1, 8.31], [2.87, 9.51, 0.68], [4.66, 9.17, 3.07], [2.32, 5.04, 0.39], [9.91, 7.41, 3.34], [7.28, 8.34, 2.32], [9.81, 7.82, 9.08], [1.09, 1.05, 6.09], [4.84, 5.45, 9.36], [7.18, 2.66, 2.71], [4.34, 1.55, 7.54], [3.36, 4.76, 4.78]]}}, "density": {"method": "The volume that VASP's r²SCAN gave after the learned potential's quench.", "known_error": "Against 31 measured amorphous metals it was 3% high on average, and its root-mean-square error in a change was 9%.", "g_per_cm3": 10.3}}